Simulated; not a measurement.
{"formula": "BaZnOS", "space_group": "Cmcm", "property": "the gap and the moments in HISS, a hybrid with two range separations", "method": {"name": "a middle-range hybrid, starting from the crystal as relaxed in r²SCAN", "program": "dft", "run_in": "HISS", "in_general": "HISS has exact exchange only at middle range (Lucero et al., 2012). Spin–orbit coupling and zero-point motion are left out. Allowing for those, in our tests it usually beat HSE06 in main-group semiconductors above 1.5 eV (tetrahedral ones mostly within 0.3), copper and silver halides, and wide-gap ionic crystals, though there it stays too narrow. Narrower gaps were too wide, and transition-metal oxides' by up to 3 eV. The DFT code gives the levels and the moments, and our own scripts find the band edges among them.", "caveats": ["The authors of HISS fitted its three parameters partly to the band gaps of a small set of solids, and this crystal may have been among them."]}, "notes": ["The DFT code calculated the crystal as relaxed in r²SCAN, with no atom moved, in HISS, which has exact exchange only at middle range, on PBE: at most 36%, where two electrons are 0.8 Å apart, and none where they meet or are far apart."], "structure": {"cell": {"a": 3.954, "b": 12.904, "c": 6.124}, "sites": [["Ba", "4c", 0, 0.3926, 0.25], ["Zn", "4c", 0, 0.0971, 0.25], ["O", "4a", 0, 0, 0], ["S", "4c", 0, 0.6918, 0.25]], "relaxed_in": "r²SCAN", "starting_structure": "a measured one from the Crystallography Open Database"}, "values": {"band_gap_by_HISS_in_eV": 3.87, "excess_of_the_least_direct_gap_over_the_band_gap_by_HISS_in_eV": 0.48}, "notes_on_the_results": {"notes": ["Band gap (HISS): 3.87 eV, indirect, from Γ to the zone-boundary point k = (0, 1, 0). The least direct gap is 4.35 eV, at Γ. r²SCAN's own gap is 2.69 eV, and its least direct gap is 2.97 eV. Here k is in the reciprocal axes of the conventional cell."]}, "run_times": {"this_calculation": ["HISS single point (8 atoms, 72 k-points): 15 s on 16 vCPUs (AMD EPYC)."]}}